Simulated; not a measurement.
{"formula": "C6H5ClN2O2", "space_group": "P-1", "property": "electric field gradients and quadrupole couplings", "method": {"name": "r²SCAN+rVV10", "program": "dft", "known_error": "In our tests on 74 crystals, 83 quadrupole couplings of various elements lay typically 10% from the measured ones, and within 25% four times in five, though small ones can be far off."}, "notes": ["The gradients are for atoms at rest. Vzz is the tensor's principal value of largest size. A coupling is the size of eQVzz/h, for the isotope's tabulated quadrupole moment Q (Stone, IAEA, INDC(NDS)-0833, 2021). A site's number counts its element's sites in the structure's order.", "Our tests had no ²H, and no ¹⁴N in a molecule. Where water or a CH₃, NH₃ or NH₄ group turns, a measured coupling is an average, and can be far smaller.", "The remaining notes are on the crystal's structure and ground state.", "In a crystal of molecules, the gap in r²SCAN+rVV10 was typically 35 to 45% narrower than by G₀W₀ in our tests."], "caution": "Some of these results are doubtful; see the notes after them.", "structure": {"cell": {"a": 6.953, "b": 7.076, "c": 7.625, "alpha": 84.73, "beta": 82.07, "gamma": 62.03}, "sites": [["C", "2i", 0.073, 0.1831, 0.2081], ["C", "2i", 0.0908, 0.6995, 0.1298], ["C", "2i", 0.1239, 0.2643, 0.8948], ["C", "2i", 0.1385, 0.7808, 0.8158], ["C", "2i", 0.2008, 0.2057, 0.0624], ["C", "2i", 0.2188, 0.7252, 0.9773], ["H", "2i", 0.1331, 0.1376, 0.3368], ["H", "2i", 0.0959, 0.6137, 0.3923], ["H", "2i", 0.3257, 0.6359, 0.2904], ["H", "2i", 0.3648, 0.1784, 0.0748], ["H", "2i", 0.3816, 0.7004, 0.992], ["O", "2i", 0.2008, 0.3462, 0.6032], ["O", "2i", 0.4548, 0.2434, 0.778], ["N", "2i", 0.1776, 0.6446, 0.2835], ["N", "2i", 0.2661, 0.286, 0.7518], ["Cl", "2i", 0.3067, 0.8051, 0.6351]], "relaxed_in": "r²SCAN+rVV10", "starting_structure": "a measured one from the Crystallography Open Database"}, "values": {"sites": {"C1": {"Vzz_1e21_V_per_m2": 1.86, "asymmetry": 0.52}, "C2": {"Vzz_1e21_V_per_m2": 2.89, "asymmetry": 0.67}, "C3": {"Vzz_1e21_V_per_m2": 2.8, "asymmetry": 0.25}, "C4": {"Vzz_1e21_V_per_m2": -3.85, "asymmetry": 0.29}, "C5": {"Vzz_1e21_V_per_m2": 3.19, "asymmetry": 0.35}, "C6": {"Vzz_1e21_V_per_m2": 1.28, "asymmetry": 0.53}, "H1": {"Vzz_1e21_V_per_m2": 2.88, "asymmetry": 0.08, "isotope": "2H", "quadrupole_coupling_size_MHz": 0.199, "highest_NQR_line_MHz": 0.154}, "H2": {"Vzz_1e21_V_per_m2": 3.61, "asymmetry": 0.14, "isotope": "2H", "quadrupole_coupling_size_MHz": 0.249, "highest_NQR_line_MHz": 0.196}, "H3": {"Vzz_1e21_V_per_m2": 3.49, "asymmetry": 0.18, "isotope": "2H", "quadrupole_coupling_size_MHz": 0.241, "highest_NQR_line_MHz": 0.191}, "H4": {"Vzz_1e21_V_per_m2": 2.92, "asymmetry": 0.04, "isotope": "2H", "quadrupole_coupling_size_MHz": 0.202, "highest_NQR_line_MHz": 0.153}, "H5": {"Vzz_1e21_V_per_m2": 2.85, "asymmetry": 0.1, "isotope": "2H", "quadrupole_coupling_size_MHz": 0.197, "highest_NQR_line_MHz": 0.153}, "O1": {"Vzz_1e21_V_per_m2": -21.4, "asymmetry": 0.85, "isotope": "17O", "quadrupole_coupling_size_MHz": 13.3, "highest_NQR_line_MHz": 3.6}, "O2": {"Vzz_1e21_V_per_m2": -20.6, "asymmetry": 0.94, "isotope": "17O", "quadrupole_coupling_size_MHz": 12.7, "highest_NQR_line_MHz": 3.4}, "N1": {"Vzz_1e21_V_per_m2": -6.68, "asymmetry": 0.46, "isotope": "14N", "quadrupole_coupling_size_MHz": 3.3, "highest_NQR_line_MHz": 2.85}, "N2": {"Vzz_1e21_V_per_m2": -1.98, "asymmetry": 0.86, "isotope": "14N", "quadrupole_coupling_size_MHz": 0.98, "highest_NQR_line_MHz": 0.945}, "Cl": {"Vzz_1e21_V_per_m2": 34.8, "asymmetry": 0.18, "Vzz_axis": "towards a neighbouring C", "isotope": "35Cl", "quadrupole_coupling_size_MHz": 68.8, "highest_NQR_line_MHz": 34.6}}}, "ground_state": {"method": "r²SCAN+rVV10", "program": "dft", "energy_above_hull_meV_per_atom": 431, "magnetic_order": "none"}, "notes_on_the_results": {"notes": ["By Löwdin's projections, Cl's p orbital along the axis of Vzz holds 1.26 electrons, and the two across it 1.93 each on average. These counts move charge from anions to cations, so they compare only between sites with like neighbours, and to about 0.03 electron. In our tests such counts followed large changes of a gradient, but not always those of about 10%.", "Where the asymmetry is near 1, Vzz's sign and axis say little.", "The remaining notes are on the crystal's structure and ground state.", "Its volume ends 7% smaller than in the measured structure from which it began. The calculation leaves out thermal and zero-point expansion."]}, "run_times": {"this_property": ["r²SCAN+rVV10 single point with electric field gradients (32 atoms, 140 k-points): 16 s on 16 vCPUs (AMD EPYC).", "r²SCAN+rVV10 single point (32 atoms, 140 k-points): 30 s on 16 vCPUs (AMD EPYC).", "Together these used 12 vCPU-minutes."]}}